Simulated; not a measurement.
{"formula": "Hf6FeBi2", "space_group": "P-62m", "property": "magnetic ground state among collinear orders", "method": {"name": "r²SCAN", "program": "dft", "known_error": "On metals of V to Ni other than oxides and halides in our tests, it told rightly whether a magnet has a net moment or is an antiferromagnet in 82 of 96, made strong magnets' net moments 14% too large on average, and gave moments to 13 of 22 that have no magnetic order. Its competing phases and elements may have used any of our builds. Put on one zero, their energies agreed within 0.13 meV per atom in nine of ten, but about one magnetic run in fifty ended in another state."}, "notes": ["The moments are spins alone, and a site's is that within a sphere whose radius is about 0.4 of its atom's shortest bond.", "A label such as Hf2 counts that element's sites, in the structure's order.", "The values with spin–orbit coupling rest on a further run, with no atom moved and the spins started along c. All the others leave it out.", "r²SCAN puts the magnetic metals Cr, Fe and Co too low in energy beside many of their compounds, so one that has been made can seem unstable, most of all where that element is among its competing phases.", "Plain r²SCAN's moments in the antiferromagnetic metals that we tested were about right where the measured ones are large, but 1 to 2 μB too high where those are about 2 μB or less. Plain r²SCAN also gives moments, small or large, to many metals that have no magnetic order."], "caution": "Some of these results are doubtful; see the notes after them.", "values": {"magnetic_order": "antiferromagnetic", "kind_of_order_is_decided_in_this_method": false, "net_moment_μB_per_formula_unit": 0.0, "site_moments_μB": {"Hf2": [0.05, -0.05], "Fe": [1.73, -1.73]}, "with_spin_orbit": {"sizes_of_spin_moments_μB": {"Fe": 1.74}}, "without_it_on_the_same_k_points": {"sizes_of_spin_moments_μB": {"Fe": 1.75}}, "list_of_orders": [{"order": "parallel spins", "energy_meV_per_magnetic_atom": 0}, {"order": "the ground state's order (spins opposed in none of the Fe–Fe pairs at 3.64 Å and 2/3 at 7.82 Å)", "energy_meV_per_magnetic_atom": 3.5}, {"order": "spins opposed in half of the Fe–Fe pairs at 3.64 Å and none at 7.82 Å", "energy_meV_per_magnetic_atom": 10.0}, {"order": "spins opposed in half of the Fe–Fe pairs at 3.64 Å and 2/3 at 7.82 Å", "energy_meV_per_magnetic_atom": 27}, {"order": "spins opposed in all of the Fe–Fe pairs at 3.64 Å and 2/3 at 7.82 Å", "energy_meV_per_magnetic_atom": 65}]}, "structure": {"cell": {"a": 7.809, "c": 3.653}, "sites": [["Hf", "3f", 0.3872, 0, 0], ["Hf", "3g", 0.7642, 0, 0.5], ["Fe", "1a", 0, 0, 0], ["Bi", "2d", "1/3", "2/3", 0.5]], "relaxed_in": "r²SCAN", "starting_structure": "a calculated one from the Open Quantum Materials Database"}, "ground_state": {"method": "r²SCAN", "program": "dft", "energy_above_hull_meV_per_atom": 14}, "notes_on_the_results": {"notes": ["By their coarse meshes of k-points, the list's energies can be several meV off.", "The magnetic order is undecided, since the lowest states are too close to rank with confidence. One of them has a net moment of 1.5 μB per formula unit, and the values are for another. Spins are parallel out to 7.31 Å, and opposed in 2/3 of the Fe–Fe pairs at 7.81 Å and in 2/3 at 8.62 Å. The spins form alternating (100) layers, 6.8 Å apart.", "This is the lowest state found from 11 collinear starts. The list's distances and energies, per Fe, are from rougher runs with fewer k-points, on the structure relaxed from parallel spins. With the two compared states relaxed and with the full k-points, this state lies 1.8 meV per Fe below parallel spins. The list leaves out further states, from +66 up.", "In its magnetic order, a distortion strains the crystal by up to 0.2% and shifts atoms by up to 0.04 Å, which is averaged out in the structure that is given."]}}